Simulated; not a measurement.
{"material": "amorphous Sr₀.₈Nb₀.₂O₁.₃ on 4H-SiC", "family": "amorphous insulators on GaN and silicon carbide", "design": {"channel": "4H-SiC", "host": "Sr", "guest": "Nb", "share": 0.2, "nitrogen": 0}, "what": "band alignment of amorphous Sr₀.₈Nb₀.₂O₁.₃ on 4H-SiC(0001)", "method": "The line-up is the mean of 9 stacks in r²SCAN, and the insulator's edges are the median of 5 vibrating cells in dielectric-dependent PBE0. All were quenched with the learned potential PET-MAD. The channel's edges are HSE06's, with spin–orbit coupling. The code is our DFT code, but for the channel's lattice and spin–orbit shift and the permittivity, which are VASP's. The interfaces are abrupt, with no interlayer. A stack has a gap if r²SCAN gives it over 0.3 eV at its one k-point. The others are averaged in, and the barriers are unsound if they are the majority. VASP is version 6.6.1, in our patched build r9 for the channel, and our patched build r10 for the permittivity. Stacks and cells of the glass are tested by their structures, with limits of our own, and those that fail are left out of the means. A stack fails if no chain of bonds leads through its insulator, if it holds a molecule of N₂, or if it partly crystallised. A cell of the glass fails for either of the last two reasons, and also counts as partly crystallised if neighbouring cations' bond-order vectors q₆ overlap by over 0.5 on average. One with a bond between two anions is also run in r²SCAN on 2×2×2 k-points, and fails unless it has a gap of at least 0.5 eV there. Any that fail several tests are counted under only one. The method's own check against measurements was made without these tests. In 1 of the 5 cells of the glass that count, the conduction edge passes over a different number of empty levels in the snapshot than at rest, so its shift with the vibrations is partly a change of level. PET-MAD gives forces in two ways, as the gradient of its energy and by a quicker direct prediction, which needn't agree with it. The glass alone was quenched with the gradient. The stacks, and the glasses in the method's own check against measurements, were quenched with the direct forces. On average, the middles of the stacks' films are 80% as dense as the glass. The optical permittivity is from r²SCAN in VASP.", "check_against_measurements": {"summary": "Barriers for holes were compared with 18 photoemission values from three groups, mostly of simple oxides on GaN. A change of insulator within one group's values was 0.63 eV off, against 1.03 eV for predicting no change, but among the metal oxides alone it was hardly better than predicting no change. Barriers for electrons failed the same check (1.6 eV off, no better than no change), and oxynitrides, the interface's own dipole and the other properties are unchecked.", "properties": {"barrier for holes": {"bar": "missed, with an error in a change of 0.63 eV, where 0.5 was allowed and predicting no change gives 1.03", "least_change_taken_as_resolved": "0.65 eV"}}, "failed": {"barrier for electrons": "an error in a change of 1.63 eV, against a bar of 0.50 and 1.60 for predicting no change"}}, "known_limit": "Against 12 measured cases on GaN and SiC, ten of this method's conduction edges were within about 0.8 eV, as often high as low. MgO's was about 3 eV too low, and that of an oxide of Al and Ti 1.5 eV too high. So a change in the barrier for electrons between insulators was no better than predicting none.", "caveats": ["By our own rule, a cell is partly crystallised if its cations' strongest Bragg peak is over half a perfect crystal's. Glassy ones have 0.15 to 0.4 of it, and some lie between.", "The hybrid's gaps of these glasses can miss those of real films by about 2 eV either way. Silica's is 9.9 eV against a measured 8.9 (Afanas'ev and Stesmans, 2000), and MgO's barriers on GaN are 2.3 eV for holes and 0.1 for electrons, against a measured 1.2 and 2.8 (Supardan and colleagues, 2019)."], "percent_of_stacks_with_a_gap": 100.0, "channel_gap_ev": 3.137, "values": {"electron_barrier_ev": -0.341, "hole_barrier_ev": 2.169, "insulator_gap_ev": 4.965, "density_g_cm3": 4.318, "optical_permittivity": 3.307}, "standard_errors_of_sampling": {"electron_barrier_ev": 0.174, "hole_barrier_ev": 0.163, "insulator_gap_ev": 0.063, "density_g_cm3": 0.075, "optical_permittivity": 0.059}, "tests_of_the_structures": {"stacks": {"calculated": 10, "passed": 9, "partly_crystallised": 1}, "cells_of_the_glass": {"calculated": 6, "passed": 5, "partly_crystallised": 1}}, "definitions": "The barrier for holes is the channel's valence edge less the insulator's, and that for electrons is the insulator's conduction edge less the channel's. By our own rule, the glass's valence edge passes over one filled level for every 20 anions, which in oxides usually puts it 0.2 to 0.7 eV under the highest, and with nitrogen can put it further. Its conduction edge passes over up to as many empty levels that are spread over fewer than ten atoms.", "run_times": ["r²SCAN and HSE06 on the channel's crystal in our DFT code (8 atoms): 8 s on 16 vCPUs (Intel Xeon).", "melt and quench of the insulator on the channel with PET-MAD, 10 runs (272 atoms): 1,213 to 1,842 s each on 16 vCPUs (AMD EPYC).", "r²SCAN relaxation of the stack in our DFT code, 10 runs (368 atoms): 256 to 598 s each on 16 vCPUs (AMD EPYC, Intel Xeon).", "melt, quench and vibrations of the glass with PET-MAD, on its energy's gradient, 6 runs (92 atoms): 2,412 to 2,816 s each on 4 vCPUs (AMD EPYC).", "r²SCAN relaxation of the glass in our DFT code, 6 runs (92 atoms): 139 to 816 s each on 16 vCPUs (AMD EPYC, Intel Xeon).", "levels of the glass in our DFT code, once with HSE06 and twice with dielectric-dependent PBE0, 6 runs (92 atoms): 208 to 724 s each on 16 vCPUs (AMD EPYC, Intel Xeon)."]}